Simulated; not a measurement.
{"formula": "Mg2SeS", "space_group": "R-3m", "property": "shifts of the vibrations at Γ with pressure", "method": {"name": "harmonic modes at Γ, from force constants by perturbation theory in r²SCAN, in cells with 2% less and more volume, with the shape and atoms relaxed", "program": "The DFT code, with our own scripts for the modes and their slopes", "known_error": "In our tests on 14 insulators without moments, half of 62 measured slopes, all under 10 cm⁻¹ per GPa, were met within 0.4, and nine in ten within 1.1."}, "notes": ["A Grüneisen parameter is −d ln ν/d ln V, and a slope is that times the frequency over the bulk modulus, both at zero pressure and 0 K.", "In our tests, two codes' Grüneisen parameters differed by up to 0.15 for lines above 170 cm⁻¹, and mostly by up to 0.4 for those from 90 to 150, and none under 90 was compared. For a line near 90 cm⁻¹ that pressure softens fast, they were −5.9 and −4.4.", "Polar modes are taken at their transverse frequencies.", "The remaining notes are on the crystal's structure and ground state.", "The gap in r²SCAN is typically 20 to 30% too narrow, by our tests."], "values": {"highest_mode_slope_cm-1_per_GPa": 4.5, "highest_mode_gruneisen_parameter": 0.93, "least_gruneisen_parameter_of_modes_from_50_cm-1": 0.93, "modes": [{"frequency_cm-1": 136, "symmetry": "Eu", "allowed_in": "infrared", "gruneisen_parameter": 2.6, "slope_cm-1_per_GPa": 4.8, "kinetic_energy_and_motion": "S 49%, Se 44%"}, {"frequency_cm-1": 191, "symmetry": "Eg", "allowed_in": "Raman", "gruneisen_parameter": 2.24, "slope_cm-1_per_GPa": 5.9, "kinetic_energy_and_motion": "Mg 100%"}, {"frequency_cm-1": 196, "symmetry": "A2u", "allowed_in": "infrared", "gruneisen_parameter": 2.73, "slope_cm-1_per_GPa": 7.4, "kinetic_energy_and_motion": "Mg 63%, Se 37%; stretches Mg–Se"}, {"frequency_cm-1": 207, "symmetry": "Eu", "allowed_in": "infrared", "gruneisen_parameter": 3.25, "slope_cm-1_per_GPa": 9.3, "kinetic_energy_and_motion": "Mg 62%, S 31%; stretches Mg–S"}, {"frequency_cm-1": 252, "symmetry": "A2u", "allowed_in": "infrared", "gruneisen_parameter": 1.57, "slope_cm-1_per_GPa": 5.5, "kinetic_energy_and_motion": "S 80%; stretches Mg–S"}, {"frequency_cm-1": 350, "symmetry": "A1g", "allowed_in": "Raman", "gruneisen_parameter": 0.93, "slope_cm-1_per_GPa": 4.5, "kinetic_energy_and_motion": "Mg 100%; stretches Mg–Se and Mg–S"}], "bulk_modulus_GPa": 72, "percent_change_of_axes_for_1_percent_of_volume": {"a": 0.34, "c": 0.33}}, "structure": {"cell": {"a": 3.775, "c": 18.497}, "sites": [["Mg", "6c", 0, 0, 0.2469], ["Se", "3a", 0, 0, 0], ["S", "3b", 0, 0, 0.5]], "relaxed_in": "r²SCAN", "starting_structure": "a calculated one from the Alexandria database"}, "ground_state": {"method": "r²SCAN", "program": "dft", "energy_above_hull_meV_per_atom": 19, "magnetic_order": "none"}, "notes_on_the_results": {"notes": ["A separate calculation of its harmonic spectrum, by frozen waves, found no imaginary mode at its own wavevectors."]}, "run_times": {"this_property": ["r²SCAN relaxation in a fixed cell, 5 runs (4 atoms, 500 k-points): from 5 s (1 step) to 9 s (2 steps) on 4 vCPUs (AMD EPYC), summing to 36 s.", "r²SCAN DFPT Γ-point phonons with their ground state, 3 runs (4 atoms, 108 k-points): 13 to 15 s each on 4 vCPUs (AMD EPYC), summing to 43 s.", "Together these used 5.3 vCPU-minutes."]}}